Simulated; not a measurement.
{"formula": "SiC", "space_group": "P6_3mc", "property": "a dopant's or impurity's charge states, levels and formation energy", "of": {"defect": "Mn on C's site", "site": ["C", "2a", 0, 0, 0.1874]}, "series": ["Guests on C's site in SiC (P6_3mc)", "Mn on C's site in different crystals"], "results": {"r²SCAN": {"method": {"name": "r²SCAN supercell at one k-point, searched from several starting structures in PBEsol, corrected for its size, and set against HSE06's band edges, with the energies of the states that are stable or nearly so from a larger supercell of 184 atoms", "program": "VASP 6.6.1 for the supercells and the alignment of the band edges, and our DFT code for the host's permittivities, gap in HSE06 and competing phases, with our own scripts for the search, the relaxations and the size correction", "known_error": "As it's run here, against 45 measured levels of 3d metals on a site (19 in Si or Ge), this method was 0.21 eV off on average, or 17% of the gap (101% at worst), and mostly too high, where guessing mid-gap is 24% off. Any that it didn't find in the gap (8) count as at its edge. That missed our pass mark, since it often mistook the change from one guest to another. As it's run here, 30 levels of 3d metals were 0.19 eV from measured ones on average, or 22% of their mean depth, and mostly too high. Any that it didn't find in the gap (1) count as at its edge. The tests of the method as it's run here weren't blind: the calculation, and our rules for which values count, were refined after results on those cases had been seen, though nothing was fitted to them. With earlier builds and no larger supercell, a blind test passed our mark on 28 levels of Ti to Cu, nearly all in tetrahedral semiconductors, whose depths were 0.18 eV from measured ones on average (21% of the mean depth), though both in gaps of over 3.5 eV were 0.8 eV too high. Formation energies were checked only for 8 interstitial 3d metals in Si, and were 0.43 eV (16%) from measured ones on average, and mostly too low.", "formation_energies": "They are VASP's, all lowered by 0.07 eV, which is our DFT code's difference from it on single points at a charge of +1, each with its own elements. That is because VASP's PAW files here are lighter."}, "values": {"host_band_gap_in_HSE06_eV": 3.14, "stable_charges": [2, 1, 0, -1], "transition_levels": [{"charges": "+2/+1", "above_valence_band_eV": 1.35, "below_conduction_band_eV": 1.79}, {"charges": "+1/0", "above_valence_band_eV": 2.05, "below_conduction_band_eV": 1.08}, {"charges": "0/-1", "above_valence_band_eV": 2.68, "below_conduction_band_eV": 0.46}], "formation_energy_with_fermi_level_at_valence_band_top_eV": {"+3": 3.09, "+2": 2.86, "+1": 4.21, "0": 6.27, "-1": 8.95}, "formation_energy_with_fermi_level_in_mid_gap_eV": 5.78, "growth_for_these_energies": {"favours_the_defect": "most", "chemical_potentials_from_elements_at_0_K_eV": {"Mn": -0.66, "C": -0.46}, "in_equilibrium_with": ["solid MnSi from the Materials Project"]}, "unpaired_electrons": {"+2": 3, "+1": 2, "0": 1, "-1": 0}}, "bader_charges": {"method": "Bader's partition of r²SCAN's density in our DFT code, on VASP's structures and spins, in units of e. They are usually much smaller than formal charges.", "by_the_cell's_charge": {"+2": {"guest": 0.18, "atom_that_it_replaces": -2.89, "nearest_neighbours": [{"element": "Si", "count": 3, "mean_charge": 2.3, "in_the_perfect_crystal": 2.89}, {"element": "C", "count": 3, "mean_charge": -2.75, "in_the_perfect_crystal": -2.89}]}, "+1": {"guest": -0.56, "atom_that_it_replaces": -2.89, "nearest_neighbours": [{"element": "Si", "count": 3, "mean_charge": 2.5, "in_the_perfect_crystal": 2.89}, {"element": "C", "count": 3, "mean_charge": -2.83, "in_the_perfect_crystal": -2.89}]}, "0": {"guest": -0.79, "atom_that_it_replaces": -2.89, "nearest_neighbours": [{"element": "Si", "count": 3, "mean_charge": 2.42, "in_the_perfect_crystal": 2.89}, {"element": "C", "count": 3, "mean_charge": -2.84, "in_the_perfect_crystal": -2.89}]}, "−1": {"guest": -1.05, "atom_that_it_replaces": -2.89, "nearest_neighbours": [{"element": "Si", "count": 3, "mean_charge": 2.37, "in_the_perfect_crystal": 2.89}, {"element": "C", "count": 3, "mean_charge": -2.87, "in_the_perfect_crystal": -2.89}]}}}, "second_code": {"method": "Our DFT code repeated the stable states in r²SCAN as single points on VASP's structures and spins, with its own PAW files and its own energies of the elements. It then searched each for a lower electronic state, with the spin free and the atoms held. The structures, the band edges, any change in a larger supercell and any hydrogen-like estimate are taken from the first calculation, so those aren't checked.", "levels_above_valence_band": {"(+2/+1)": {"VASP_eV": 1.35, "dft_eV": 1.37, "difference_as_percent_of_the_gap": 0.4}, "(+1/0)": {"VASP_eV": 2.05, "dft_eV": 2.06, "difference_as_percent_of_the_gap": 0.2}, "(0/−1)": {"VASP_eV": 2.68, "dft_eV": 2.69, "difference_as_percent_of_the_gap": 0.2}}, "formation_energy_from_the_elements_in_mid_gap": {"VASP_eV": 5.65, "dft_eV": 5.58, "difference_as_percent": -1.2}, "search_by_charge": {"+2": "It found no state more than 0.05 eV lower.", "+1": "It found no state more than 0.05 eV lower.", "0": "It found no state more than 0.05 eV lower.", "−1": "It found no state more than 0.05 eV lower."}}, "g0w0": {"method": "Our DFT code ran G₀W₀ from r²SCAN, without spin–orbit coupling, on the host's own cell, with a k-mesh of 6×6×2, and on the defect's closed shells, with the supercell's 96 sites and one k-point. A closed shell's quasiparticle gives the level with the atoms held, and our own code corrects that for the cell's size, taking its charge as a point. VASP's energy of the relaxation that follows is added where an electron leaves, and subtracted where one arrives. A level that takes several electrons at once is the mean of its steps. These levels weren't converged in the cell's size or checked against measurements, and a d or f level can depend strongly on the functional from which G₀W₀ starts.", "host's_gap_eV": 3.47, "levels": {"(0/−1)": {"r²SCAN's_level_as_percent_of_HSE06's_gap": 85, "G₀W₀'s_level_above_its_valence_band_eV": 2.71, "as_percent_of_its_gap": 78, "steps": [{"from_charge": -1, "to_charge": 0, "G₀W₀'s_level_with_the_atoms_held_eV": 2.32, "r²SCAN's_relaxation_energy_eV": 0.41, "change_in_a_larger_supercell_eV": -0.02}]}}}}, "HSE06": {"method": {"name": "HSE06 supercell at one k-point, with the atoms relaxed from where r²SCAN left them after a search in PBEsol, and also from where the other hybrid did, and corrected for its size, with r²SCAN's changes of energy in a larger supercell of 184 atoms", "program": "Our DFT code, after the semilocal runs in VASP 6.6.1, with our own scripts for the search, the relaxations and the size correction", "known_error": "As it's run here, against 45 measured levels of 3d metals on a site (19 in Si or Ge), this method was 0.18 eV off on average, or 16% of the gap (101% at worst), where guessing mid-gap is 24% off. Any that it didn't find in the gap (7) count as at its edge. That missed our pass mark, since it often mistook the change from one guest to another. As it's run here, 30 levels of 3d metals were 0.18 eV from measured ones on average, or 21% of their mean depth. Any that it didn't find in the gap (5) count as at its edge. The tests of the method as it's run here weren't blind: the calculation, and our rules for which values count, were refined after results on those cases had been seen, though nothing was fitted to them."}, "values": {"host_band_gap_eV": 3.14, "stable_charges": [2, 1, 0, -1], "transition_levels": [{"charges": "+2/+1", "above_valence_band_eV": 1.48, "below_conduction_band_eV": 1.65}, {"charges": "+1/0", "above_valence_band_eV": 2.07, "below_conduction_band_eV": 1.07}, {"charges": "0/-1", "above_valence_band_eV": 2.73, "below_conduction_band_eV": 0.41}], "capture_of_a_carrier": {"charge_before": 2, "captures": "electron", "zero_phonon_line_eV": 1.65, "relaxation_energy_eV": 0.57, "mean_phonon_energy_meV": null, "huang_rhys_factor": null, "classical_barrier_to_nonradiative_capture_eV": null, "emission_peak_if_radiative_eV": 1.09, "emission_width_at_300_K_eV": null}}}, "DD-RSH-CAM": {"method": {"name": "DD-RSH-CAM supercell at one k-point, with the atoms relaxed from where r²SCAN left them after a search in PBEsol, and also from where the other hybrid did, and corrected for its size, with r²SCAN's changes of energy in a larger supercell of 184 atoms", "program": "Our DFT code, after the semilocal runs in VASP 6.6.1, with our own scripts for the search, the relaxations and the size correction", "known_error": "As it's run here, against 42 measured levels of 3d metals on a site (19 in Si or Ge), this method was 0.23 eV off on average, or 19% of the gap (89% at worst), where guessing mid-gap is 24% off. Any that it didn't find in the gap (7) count as at its edge. That missed our pass mark, since it often mistook the change from one guest to another. It gave no value for 3 more. As it's run here, 27 levels of 3d metals were 0.44 eV from measured ones on average, or 51% of their mean depth. We count that as a miss. Any that it didn't find in the gap (7) count as at its edge. It gave no value for 3 more, which may be the harder ones. The tests of the method as it's run here weren't blind: the calculation, and our rules for which values count, were refined after results on those cases had been seen, though nothing was fitted to them."}, "values": {"host_band_gap_eV": 3.34, "stable_charges": [3, 2, 1, 0, -1], "further_charges_may_be_stable": true, "transition_levels": [{"charges": "+3/+2", "above_valence_band_eV": 0.58, "below_conduction_band_eV": 2.76}, {"charges": "+2/+1", "above_valence_band_eV": 1.92, "below_conduction_band_eV": 1.41}, {"charges": "+1/0", "above_valence_band_eV": 2.7, "below_conduction_band_eV": 0.64}, {"charges": "0/-1", "above_valence_band_eV": 3.33, "below_conduction_band_eV": 0.01}], "capture_of_a_carrier": {"charge_before": 1, "captures": "hole", "zero_phonon_line_eV": 1.92, "relaxation_energy_eV": 0.56, "mean_phonon_energy_meV": 55, "huang_rhys_factor": 10.2, "classical_barrier_to_nonradiative_capture_eV": 0.84, "emission_peak_if_radiative_eV": 1.37, "emission_width_at_300_K_eV": 0.46}}}}, "agreement": "The functionals r²SCAN, HSE06 and DD-RSH-CAM agree that this defect can turn positive (a donor level) or negative (an acceptor level), but not on its charges: in r²SCAN and HSE06 it is stable at a charge of +2, +1, 0 and −1; in DD-RSH-CAM at +3, +2, +1, 0 and −1. A level counts here however deep it is, and needn't dope the crystal. Further charges may be stable in DD-RSH-CAM. Of the levels that can be compared, (+1/0) differs most: r²SCAN, HSE06 and DD-RSH-CAM put it 65%, 66% and 81% of the way up their gaps, and differ by 16% of the gap. These results aren't independent: the hybrids start from r²SCAN's structures and spins, or from each other's, and try no other charge, and r²SCAN takes HSE06's band edges.", "formation_energy_from_the_elements_in_mid_gap": {"about": "The guest comes from its element at 0 K, and any atom that it replaces returns to its own, so no compound limits their chemical potentials. The Fermi level is in the middle of HSE06's gap, and each method has its own lowest charge there. The elements have r²SCAN's structures and magnetic orders in each method, but for weak moments and moves worth under 0.05 eV, and any change that r²SCAN found in a larger supercell is added in each. Unless it's noted otherwise, the r²SCAN and rev-vdW-DF2 values are VASP's, shifted by our DFT code's difference from it on single points in r²SCAN. The HSE06 value comes from the same code and supercells as its levels, with no dispersion forces. The rev-vdW-DF2 value comes from single points in VASP on r²SCAN's structures and spins, at each charge within 0.5 eV of the lowest in r²SCAN. HSE06's and rev-vdW-DF2's formation energies haven't been checked against measurements. HSE06's value rests on elemental Mn, and a hybrid is poorly suited to a magnetic metal.", "r²SCAN": {"program": "VASP, shifted towards our DFT code", "charge": 1, "energy_eV": 5.58}, "HSE06": {"program": "our DFT code", "charge": 1, "energy_eV": 5.88, "by_charge_with_fermi_level_at_valence_band_top_eV": {"+2": 2.82, "+1": 4.3, "0": 6.38, "−1": 9.11}}, "rev-vdW-DF2": {"program": "VASP, shifted towards our DFT code", "charge": 1, "energy_eV": 5.27}, "agreement": {"on_the_sign": "they agree", "spread_eV": 0.61, "spread_as_percent_of_the_mean_size": 11}}, "explaining_quantities": {"about": "These are for the first supercell, and the charges that came out stable, except those whose energy is only an estimate. Each functional relaxes from the last one's structure, and stops once it's predicted to gain under 8 meV more (16 in r²SCAN, after its first step), so distances may be a few hundredths of an Å off its own minimum, or still the last one's. One k-point can split bonds that should be equal, by as much as 6% for a soft centre in a narrow gap, and so a splitting of that size doesn't show a real distortion. A guest's move off its site may be false too. Orbitals are Kohn–Sham ones at the supercell's one k-point, which misses the band edges, and count from that functional's own valence-band top with no correction for the cell's charge, so they aren't transition levels. The nearest atoms needn't all be bonded.", "host_band_edges_on_r²SCAN's_structure_with_the_mean_potentials_aligned": {"r²SCAN": {"valence_band_top_eV": 0.0, "conduction_band_bottom_eV": 2.61}, "HSE06": {"valence_band_top_eV": -0.48, "conduction_band_bottom_eV": 2.66}}, "host_static_permittivity_in_r²SCAN_principal_values": [9.8, 9.8, 10.4], "r²SCAN": {"moments_and_shares": "within VASP's atomic spheres", "nearest_atoms_of_the_replaced_atom_Å": {"Si": [1.89, 1.89, 1.89, 1.89]}, "by_charge": {"+2": {"nearest_atoms_Å": {"C": [2.07, 2.08, 2.08], "Si": [2.2, 2.2, 2.2, 2.54, 2.54, 2.54]}, "guest_off_its_site_Å": 1.46, "largest_move_of_a_host_atom_Å": 0.25, "the_cell's_moment_μB": 3, "moment_on_the_guest_μB": 2.58, "highest_filled_orbital": {"eV": -0.09, "percent_on_the_guest": 46}, "lowest_empty_orbital": {"eV": 1.87, "percent_on_the_guest": 76}}, "+1": {"nearest_atoms_Å": {"Si": [2.13, 2.14, 2.14], "C": [2.29, 2.29, 2.3]}, "guest_off_its_site_Å": 1.04, "largest_move_of_a_host_atom_Å": 0.31, "the_cell's_moment_μB": 2, "moment_on_the_guest_μB": 1.91, "highest_filled_orbital": {"eV": 0.68, "percent_on_the_guest": 68}, "lowest_empty_orbital": {"eV": 2.1, "percent_on_the_guest": 71}}, "0": {"nearest_atoms_Å": {"Si": [2.07, 2.09, 2.09], "C": [2.23, 2.28, 2.33]}, "guest_off_its_site_Å": 1.08, "largest_move_of_a_host_atom_Å": 0.31, "the_cell's_moment_μB": 1, "moment_on_the_guest_μB": 1.14, "highest_filled_orbital": {"eV": 1.44, "percent_on_the_guest": 75}, "lowest_empty_orbital": {"eV": 2.44, "percent_on_the_guest": 74}}, "-1": {"nearest_atoms_Å": {"Si": [2.04, 2.05, 2.05], "C": [2.27, 2.27, 2.27]}, "guest_off_its_site_Å": 1.11, "largest_move_of_a_host_atom_Å": 0.37, "the_cell's_moment_μB": 0, "highest_filled_orbital": {"eV": 1.64, "percent_on_the_guest": 79}, "lowest_empty_orbital": {"eV": 3.01, "percent_on_the_guest": 2}}}}, "HSE06": {"moments_and_shares": "Hirshfeld's and Voronoi's, in our DFT code", "nearest_atoms_of_the_replaced_atom_Å": {"Si": [1.89, 1.89, 1.89, 1.89]}, "by_charge": {"+2": {"nearest_atoms_Å": {"C": [2.08, 2.08, 2.09], "Si": [2.2, 2.21, 2.22, 2.54, 2.55, 2.55]}, "guest_off_its_site_Å": 1.44, "largest_move_of_a_host_atom_Å": 0.26, "the_cell's_moment_μB": 3, "moment_on_the_guest_μB": 2.71, "highest_filled_orbital": {"eV": -0.03, "percent_on_the_guest": 31}, "lowest_empty_orbital": {"eV": 2.75, "percent_on_the_guest": 17}}, "+1": {"nearest_atoms_Å": {"Si": [2.14, 2.15, 2.15], "C": [2.29, 2.29, 2.3]}, "guest_off_its_site_Å": 1.04, "largest_move_of_a_host_atom_Å": 0.33, "the_cell's_moment_μB": 2, "moment_on_the_guest_μB": 2.16, "highest_filled_orbital": {"eV": 0.75, "percent_on_the_guest": 46}, "lowest_empty_orbital": {"eV": 2.97, "percent_on_the_guest": 34}}, "0": {"nearest_atoms_Å": {"Si": [2.08, 2.09, 2.11], "C": [2.23, 2.27, 2.36]}, "guest_off_its_site_Å": 1.07, "largest_move_of_a_host_atom_Å": 0.32, "the_cell's_moment_μB": 1, "moment_on_the_guest_μB": 1.31, "highest_filled_orbital": {"eV": 1.38, "percent_on_the_guest": 46}, "lowest_empty_orbital": {"eV": 3.34, "percent_on_the_guest": 28}}, "-1": {"nearest_atoms_Å": {"Si": [2.05, 2.05, 2.05, 2.55], "C": [2.27, 2.27, 2.27]}, "guest_off_its_site_Å": 1.09, "largest_move_of_a_host_atom_Å": 0.42, "the_cell's_moment_μB": 0, "highest_filled_orbital": {"eV": 1.47, "percent_on_the_guest": 53}, "lowest_empty_orbital": {"eV": 3.55, "percent_on_the_guest": 0}}}}, "DD-RSH-CAM": {"moments_and_shares": "Hirshfeld's and Voronoi's, in our DFT code", "nearest_atoms_of_the_replaced_atom_Å": {"Si": [1.89, 1.89, 1.89, 1.89]}, "by_charge": {"+3": {"nearest_atoms_Å": {"C": [2.14, 2.26, 2.26], "Si": [2.27, 2.28, 2.49, 2.67, 2.67]}, "guest_off_its_site_Å": 1.19, "largest_move_of_a_host_atom_Å": 0.9, "the_cell's_moment_μB": 4, "moment_on_the_guest_μB": 3.94, "highest_filled_orbital": {"eV": 0.32, "percent_on_the_guest": 27}, "lowest_empty_orbital": {"eV": 2.59, "percent_on_the_guest": 21}}, "+2": {"nearest_atoms_Å": {"C": [2.1, 2.1, 2.11], "Si": [2.23, 2.23, 2.24, 2.57, 2.57, 2.58]}, "guest_off_its_site_Å": 1.41, "largest_move_of_a_host_atom_Å": 0.3, "the_cell's_moment_μB": 3, "moment_on_the_guest_μB": 3.34, "highest_filled_orbital": {"eV": 0.39, "percent_on_the_guest": 27}, "lowest_empty_orbital": {"eV": 3.06, "percent_on_the_guest": 11}}, "+1": {"nearest_atoms_Å": {"Si": [2.2, 2.2, 2.2], "C": [2.29, 2.29, 2.29]}, "guest_off_its_site_Å": 1.07, "largest_move_of_a_host_atom_Å": 0.37, "the_cell's_moment_μB": 2, "moment_on_the_guest_μB": 3.21, "highest_filled_orbital": {"eV": 1.5, "percent_on_the_guest": 27}, "lowest_empty_orbital": {"eV": 3.42, "percent_on_the_guest": 11}}, "0": {"nearest_atoms_Å": {"Si": [2.12, 2.12, 2.15], "C": [2.24, 2.29, 2.37]}, "guest_off_its_site_Å": 1.08, "largest_move_of_a_host_atom_Å": 0.35, "the_cell's_moment_μB": 1, "moment_on_the_guest_μB": 2.51, "highest_filled_orbital": {"eV": 1.96, "percent_on_the_guest": 39}, "lowest_empty_orbital": {"eV": 3.66, "percent_on_the_guest": 10}}, "-1": {"nearest_atoms_Å": {"Si": [2.07, 2.07, 2.08], "C": [2.31, 2.32, 2.32]}, "guest_off_its_site_Å": 1.05, "largest_move_of_a_host_atom_Å": 0.34, "the_cell's_moment_μB": 0, "moment_on_the_guest_μB": 1.79, "highest_filled_orbital": {"eV": 2.27, "percent_on_the_guest": 35}, "lowest_empty_orbital": {"eV": 3.73, "percent_on_the_guest": 3}}}}}, "structure": {"host": {"relaxed_in": "r²SCAN", "relaxed_by": "our DFT code", "cell": {"a": 3.078, "c": 10.077}, "sites": [["Si", "2a", 0, 0, 0], ["Si", "2b", "1/3", "2/3", 0.2501], ["C", "2a", 0, 0, 0.1874], ["C", "2b", "1/3", "2/3", 0.4381]], "starting_structure": "a calculated one from the Alexandria database"}, "defect_in_r²SCAN": {"supercell_vectors_Å": [[0.0, 0.0, 10.077], [9.233, 5.331, 0.0], [0.0, 10.662, 0.0]], "the_16_nearest_atoms_from_the_guest_by_charge_Å": {"+2": [["C", -0.36, 1.98, 0.48], ["C", -0.36, 0.2, -2.04], ["C", -1.9, -0.69, 0.48], ["Si", 1.29, 1.26, 1.25], ["Si", 1.29, -0.75, -1.61], ["Si", -0.45, -1.76, 1.25], ["Si", -0.35, 2.05, -1.46], ["Si", -1.96, 1.12, 1.17], ["Si", -1.95, -0.73, -1.46], ["Si", 2.76, -1.6, 1.13], ["C", 2.78, 2.02, 0.49], ["C", 2.78, 0.21, -2.07], ["C", 1.21, -2.52, -2.07], ["C", -0.37, -3.42, 0.49], ["C", 1.21, 1.11, 3.08], ["C", -0.37, -1.61, 3.08]], "+1": [["Si", 0.84, -1.59, 1.14], ["Si", -0.96, 1.53, 1.14], ["Si", -0.97, -0.56, -1.82], ["C", 0.68, 0.39, -2.15], ["C", 2.21, -0.49, 0.35], ["C", 0.68, 2.17, 0.35], ["Si", -2.24, -1.29, 0.9], ["Si", 2.24, -0.51, -1.56], ["Si", 0.67, 2.2, -1.56], ["Si", 2.25, 1.3, 1.01], ["C", 0.71, -3.24, 0.35], ["C", -2.45, 2.25, 0.35], ["C", -0.87, -2.33, -2.23], ["C", -2.46, 0.42, -2.23], ["C", 0.72, -1.41, 2.96], ["C", -0.86, 1.33, 2.96]], "0": [["Si", 0.75, -1.5, 1.22], ["Si", -1.05, -0.5, -1.74], ["Si", -0.97, 1.45, 1.16], ["C", 0.63, 0.42, -2.1], ["C", 2.19, -0.45, 0.42], ["C", 0.66, 2.2, 0.41], ["Si", -2.2, -1.22, 0.92], ["Si", 2.2, -0.48, -1.49], ["Si", 0.63, 2.22, -1.48], ["Si", 2.2, 1.33, 1.07], ["C", 0.68, -3.19, 0.42], ["C", -0.91, -2.29, -2.18], ["C", -2.47, 2.27, 0.42], ["C", -2.52, 0.46, -2.2], ["C", 0.69, -1.39, 3.05], ["C", -0.9, 1.37, 3.01]], "-1": [["Si", 0.7, -1.57, 1.11], ["Si", -1.01, 1.39, 1.11], ["Si", -1.01, -0.58, -1.68], ["C", 2.18, -0.52, 0.37], ["C", 0.64, 2.15, 0.37], ["C", 0.63, 0.37, -2.16], ["Si", -2.16, -1.24, 0.86], ["Si", 2.15, -0.55, -1.52], ["Si", 0.6, 2.14, -1.52], ["Si", 2.17, 1.25, 1.03], ["C", 0.67, -3.28, 0.38], ["C", -2.51, 2.23, 0.38], ["C", 0.68, -1.46, 2.97], ["C", -0.93, -2.36, -2.23], ["C", -0.93, 1.32, 2.97], ["C", -2.51, 0.37, -2.23]]}}}, "notes": {"on all the methods": ["Charges from +3 to −1 were calculated, in a supercell of 96 atoms whose images lie 10.1 Å apart. There, at one mean-value k-point, away from Γ, VASP relaxed 156 defect structures with PBEsol, and then, with r²SCAN, the best at each charge that the defect held. A relaxation stops, often at its first step in the second functional, once it is predicted to gain under 4 meV more in the first or 8 meV in the second (16 after its first step), and that gain is counted. One that runs out of steps may have up to 50 meV left. The size correction (after Kumagai and Oba) uses a static permittivity of 9.8 to 10.4 by axis. Of the structures in PBEsol, 52 began from random distortions on the reported site, at charges of +3, +2, +1, 0 and −1. Where PBEsol left other forms near the best there, the lowest few were relaxed in r²SCAN too. Last, three in PBEsol began from the best structure of a nearby charge. That stage, with its finds carried to nearby charges, lowered the first supercell's own state by 0.08 eV at +3 and 0.07 eV at +2. Each of two sites of C had its own search through the charges. The numbers here are for the site C1, on which the defect costs least in r²SCAN, to within 0.05 eV, at a charge of 0.", "The levels on the other site are only for information, and are from r²SCAN's energies in the first supercell, counted from HSE06's valence-band top. On C2 it costs 0.40 eV more in mid-gap, and has (+3/+2) at 0.13 eV; (+2/+1) at 1.16 eV; (+1/0) at 1.80 eV; (0/−1) at 2.69 eV.", "Only the nearest neighbours are listed, so longer bonds may be left out.", "An element's sites are numbered in the order in which the structure lists them.", "Every value leaves out spin–orbit coupling, which in r²SCAN hardly changes the host's gap.", "The host was relaxed with its symmetry kept. On a coarser k-mesh that both codes took, VASP's gap with the supercell's PAW files differs from our DFT code's in HSE06 by +0.004 eV (+0.1%), and in DD-RSH-CAM by +0.027 eV (+0.8%).", "DD-RSH-CAM's share of exact exchange comes from the electronic permittivity in r²SCAN, and wasn't made self-consistent. Fitted to the screening in the random-phase approximation on r²SCAN's bands, its inverse range is 1.45 Å⁻¹.", "The search can still miss a lower structure. In 91 settled defects of a random sample, twelve further random starting structures at each charge that they held lowered the least energy at some Fermi level by over 0.1 eV in 11, in r²SCAN's first supercell. The median of those falls was 0.4 eV (17% of the gap), and the largest 1.9 eV. Counting unstable charges too, 27 of 424 states fell by over 0.1 eV. This record's values include no such further random structures.", "At a charge of +3 and +2, the stage with random starts replaced the search's earlier state, for a gain of under 0.5 eV. That earlier state didn't go on to any larger supercell or hybrid, where it could be the lower. ", "To scale any error here, 0.1 eV is 3.2% of this crystal's gap in HSE06. The tests and other runs of ours that the methods' notes cite mostly used earlier builds of the programs."], "on r²SCAN": ["Aligned by the mean electrostatic potential, HSE06's valence-band top lies 0.48 eV below r²SCAN's, and its conduction-band bottom 0.05 eV above r²SCAN's, whose gap is 2.61 eV with the supercell's settings. Unless it is said below, a deep level stays put while those edges move, so its depth changes by that edge's shift.", "With r²SCAN, VASP also relaxed the states that are stable or nearly so in a larger supercell, of 184 atoms whose images lie 13.0 Å apart, and corrected them likewise. That changed their energies by −0.04 eV at +3, −0.02 eV at +2, 0.00 eV at +1, −0.01 eV at 0 and −0.03 eV at −1. The results include those changes, while the structures and the relaxation that follows a capture are the first cell's. Any other charge takes the change of the nearest one that was repeated. Counting from the valence-band top, the first cell alone gave (+2/+1) at 1.33 eV; (+1/0) at 2.06 eV; (0/−1) at 2.70 eV.", "At a charge of +2, with three unpaired electrons and 88% of the atoms' spin on one Mn, it has 3 C at 2.08 Å and 3 Si at 2.20 Å, where C had 4 Si at 1.89 Å (of which 1 Si is now 3.39 Å away), and lies 1.5 Å off the site. At a charge of +1, with two unpaired electrons and 87% of the atoms' spin on one Mn, it has 3 Si at 2.13 Å and 3 C at 2.29 Å, where C had 4 Si at 1.89 Å (of which 1 Si is now 2.73 Å away), and lies 1.0 Å off the site. At a charge of 0, with one unpaired electron and 85% of the atoms' spin on one Mn, it has 3 Si at 2.09 Å and 3 C at 2.23 to 2.33 Å, where C had 4 Si at 1.89 Å (of which 1 Si is now 2.68 Å away), and lies 1.1 Å off the site. At a charge of −1, it has 3 Si at 2.05 Å and 3 C at 2.27 Å, where C had 4 Si at 1.89 Å (of which 1 Si is now 2.63 Å away), and lies 1.1 Å off the site.", "At a charge of +2 the defect can capture an electron from the conduction-band bottom, which frees 1.79 eV. Its luminescence isn't settled, since in one parabola the forces would account for under half of the relaxation within the cell (as where a bond forms or breaks, or more rarely where one k-point sets the two states' unlike orientations apart in energy). The atoms then move, by 3.6 amu^½ Å in mass-weighted distance. Any error in HSE06's gap passes into these energies.", "Where Mn has a partly filled d or f shell, its levels are less sure, since r²SCAN misplaces such a shell.", "The size correction reaches 1.8 eV in the first supercell, so the energy at a charge of +3 is less sure. HSE06 often makes so wide a gap too narrow, by a few tenths of an eV or, in the widest, by over 2 eV, so levels may lie further from one edge or both than is given, and one just inside the true gap may be missed. The edges' error also passes into the formation energies of charged states, and of those with a shallow or localised carrier.", "The chemical potentials rest on energies at 0 K in r²SCAN, by our DFT code, of the elements, the host and any competing phases, each relaxed within its symmetry and searched for lower magnetic states in small cells. Those phases were picked from lists of known and predicted crystals by earlier calculations and learned potentials' estimates, so one may have been missed. Unmeasured cells that seem to be only the host with a little of the guest weren't counted.", "The formation energy depends only on the difference between the two chemical potentials, and other pairs may give the same."], "on HSE06": ["Our DFT code then relaxed the perfect cell and seven of the defect's structures in HSE06, on the same lattice. The perfect cell's atoms hardly moved. The valence-band top and the gap of 3.14 eV are HSE06's by our DFT code for the crystal's own cell, whose atoms were relaxed likewise, but on a k-mesh and with its symmetry kept. That hardly changed the gap.", "At each structure's end our DFT code searched for a lower electronic state, with the net spin free. The atoms were held in that search, so it can miss a state that is lower only once they have moved. For the states that count it found none more than 0.03 eV lower.", "At a charge of +3 the defect was also relaxed from the structure and spin that it has in DD-RSH-CAM, which gave no clearly lower state that it holds tightly. At a charge of −1 the defect was also relaxed from the structure and spin that it has in DD-RSH-CAM, which gave no clearly lower state that it holds tightly.", "With r²SCAN, VASP also relaxed the states that are stable or nearly so in a larger supercell, of 184 atoms whose images lie 13.0 Å apart, and corrected them likewise. That changed their energies by −0.04 eV at +3, −0.02 eV at +2, 0.00 eV at +1, −0.01 eV at 0 and −0.03 eV at −1. HSE06 wasn't run in that cell, and its energies at those charges are given the same changes. Any other charge takes the change of the nearest one that was repeated.", "As the Fermi level rises through the gap, the defect's charge goes from +2 to +1, then 0, then −1. (+2/+1) lies 1.48 eV above the valence-band top and 1.65 eV below the conduction-band bottom. (+1/0) lies 2.07 eV above the valence-band top and 1.07 eV below the conduction-band bottom. (0/−1) lies 2.73 eV above the valence-band top and 0.41 eV below the conduction-band bottom.", "Counting from the valence-band top, the study from r²SCAN's energies, in the same gap, has (+2/+1) at 1.35 eV; (+1/0) at 2.05 eV; (0/−1) at 2.68 eV.", "At a charge of +2, with three unpaired electrons and 83% of the atoms' spin on one Mn, it has 3 C at 2.08 Å and 3 Si at 2.21 Å, where C had 4 Si at 1.89 Å (of which 1 Si is now 3.35 Å away), and lies 1.4 Å off the site. At a charge of +1, with two unpaired electrons and 88% of the atoms' spin on one Mn, it has 3 Si at 2.15 Å and 3 C at 2.29 Å, where C had 4 Si at 1.89 Å (of which 1 Si is now 2.71 Å away), and lies 1.0 Å off the site. At a charge of 0, with one unpaired electron and 77% of the atoms' spin on one Mn, it has 3 Si at 2.09 Å and 3 C at 2.23 to 2.36 Å, where C had 4 Si at 1.89 Å (of which 1 Si is now 2.64 Å away), and lies 1.1 Å off the site. At a charge of −1, it has 3 Si at 2.05 Å and 3 C at 2.27 Å, where C had 4 Si at 1.89 Å (of which 1 Si is now 2.55 Å away), and lies 1.1 Å off the site.", "The defect's own relaxation in HSE06 gained 0.09 eV at +3, 0.01 eV at +2, 0.01 eV at +1, 0.02 eV at 0 and 0.04 eV at −1.", "At a charge of +2 the defect can capture an electron from the conduction-band bottom, which frees 1.65 eV. The atoms then move, by 3.4 amu^½ Å in mass-weighted distance, and give 0.57 eV to phonons, so the emission peaks at 1.09 eV. Of that relaxation, 0.09 eV is the correction for the cell's size, mostly for the ions' polarisation beyond it. The motion and its forces are only those within the cell. Any error in HSE06's gap passes into these energies. So this capture's relaxation probably includes a step from one well to another, which one pair of parabolas doesn't describe, and no phonon energy, Huang–Rhys factor, barrier or width is given. This isn't the light of a transition within Mn's own d or f shells, which wasn't calculated. This hybrid's light, as it's calculated here, wasn't checked against measurement.", "Where Mn has a partly filled d or f shell, its levels are less sure, since its starting structures and spins come from semilocal functionals, and a hybrid too can misplace such a shell.", "HSE06 often makes so wide a gap too narrow, by a few tenths of an eV or, in the widest, by over 2 eV, so levels may lie further from one edge or both than is given, and one just inside the true gap may be missed."], "on DD-RSH-CAM": ["Our DFT code then relaxed the perfect cell and seven of the defect's structures in DD-RSH-CAM, on the same lattice. The perfect cell's atoms hardly moved. The valence-band top and the gap of 3.34 eV are DD-RSH-CAM's by our DFT code for the crystal's own cell, whose atoms were relaxed likewise, but on a k-mesh and with its symmetry kept. That hardly changed the gap. DD-RSH-CAM's share of exact exchange falls from 100% at short range to 15% at long range, which is the inverse of the crystal's electronic permittivity, and is half way between at 0.3 Å.", "At each structure's end our DFT code searched for a lower electronic state, with the net spin free. The atoms were held in that search, so it can miss a state that is lower only once they have moved. At a charge of −1 the state that counts is that search's, with opposed moments and no net spin, and lies 0.19 eV below the state with no net spin from which the search began, which is part of its gain on relaxing.", "At a charge of +3 the defect was also relaxed from the structure and spin that it has in HSE06, which gave no clearly lower state that it holds tightly. At a charge of −1 the defect was also relaxed from the structure and spin that it has in HSE06, which gave no clearly lower state that it holds tightly.", "With r²SCAN, VASP also relaxed the states that are stable or nearly so in a larger supercell, of 184 atoms whose images lie 13.0 Å apart, and corrected them likewise. That changed their energies by −0.04 eV at +3, −0.02 eV at +2, 0.00 eV at +1, −0.01 eV at 0 and −0.03 eV at −1. DD-RSH-CAM wasn't run in that cell, and its energies at those charges are given the same changes. Any other charge takes the change of the nearest one that was repeated.", "As the Fermi level rises through the gap, the defect's charge goes from +3 to +2, then +1, then 0, then −1. (+3/+2) lies 0.58 eV above the valence-band top and 2.76 eV below the conduction-band bottom. (+2/+1) lies 1.92 eV above the valence-band top and 1.41 eV below the conduction-band bottom. (+1/0) lies 2.70 eV above the valence-band top and 0.64 eV below the conduction-band bottom. (0/−1) lies 3.33 eV above the valence-band top and 0.01 eV below the conduction-band bottom.", "Counting from the valence-band top, the study from r²SCAN's energies, in HSE06's gap of 3.1 eV, has (+2/+1) at 1.35 eV; (+1/0) at 2.05 eV; (0/−1) at 2.68 eV. That puts (+2/+1) 1.79 eV, (+1/0) 1.08 eV and (0/−1) 0.46 eV below HSE06's conduction-band bottom.", "At a charge of +3, with four unpaired electrons and 85% of the atoms' spin on one Mn, it has 3 C at 2.14 to 2.26 Å and 3 Si at 2.27 to 2.49 Å, where C had 4 Si at 1.89 Å (of which 1 Si is now 3.05 Å away), and lies 1.2 Å off the site, and one Si atom has moved 0.9 Å away from the defect's site. At a charge of +2, with three unpaired electrons and 79% of the atoms' spin on one Mn, it has 3 C at 2.10 Å and 3 Si at 2.24 Å, where C had 4 Si at 1.89 Å (of which 1 Si is now 3.28 Å away), and lies 1.4 Å off the site. At a charge of +1, with two unpaired electrons and 72% of the atoms' spin on one Mn, it has 3 Si at 2.20 Å and 3 C at 2.29 Å, where C had 4 Si at 1.89 Å (of which 1 Si is now 2.77 Å away), and lies 1.1 Å off the site. At a charge of 0, with one unpaired electron and 62% of the atoms' spin on one Mn, it has 3 Si at 2.12 to 2.15 Å and 3 C at 2.24 to 2.37 Å, where C had 4 Si at 1.89 Å (of which 1 Si is now 2.72 Å away), and lies 1.1 Å off the site. At a charge of −1, it has 3 Si at 2.07 Å and 3 C at 2.32 Å, where C had 4 Si at 1.89 Å (of which 1 Si is now 2.60 Å away), and lies 1.1 Å off the site.", "The defect's own relaxation in DD-RSH-CAM gained 0.31 eV at +3, 0.07 eV at +2, 0.11 eV at +1, 0.08 eV at 0 and 0.29 eV at −1.", "At a charge of +1 the defect can capture a hole from the valence-band top, which frees 1.92 eV. The atoms then move, by 2.7 amu^½ Å in mass-weighted distance, and give 0.56 eV to phonons, so the emission peaks at 1.37 eV. Of that relaxation, 0.11 eV is the correction for the cell's size, mostly for the ions' polarisation beyond it. The motion and its forces are only those within the cell. By the forces that set off that motion, the phonons' mean energy is 55 meV, and so the Huang–Rhys factor is 10. That makes the band 0.41 eV wide at half its height in the cold, and 0.46 eV at 300 K. The two states' parabolas cross 0.84 eV up, which is the classical barrier to capture without light. Any error in DD-RSH-CAM's gap passes into these energies. The two charges' structures weren't found in matching places and orientations, and copies that are alike in the crystal can differ in energy in this supercell at its one k-point. So the final state was relaxed again from its copy nearest the initial structure, and ended 0.07 eV higher. The forces lead towards that copy, so the relaxation and distance above are to it. Stiff modes rule the phonons' mean energy, so the Huang–Rhys factor is a lower bound. This isn't the light of a transition within Mn's own d or f shells, which wasn't calculated. This hybrid's light, as it's calculated here, wasn't checked against measurement.", "Where Mn has a partly filled d or f shell, its levels are less sure, since its starting structures and spins come from semilocal functionals, and a hybrid too can misplace such a shell.", "The level (0/−1) lies so near the conduction-band bottom that the charge −1 may not be stable.", "No charge more positive than +3 was calculated, though it may reach one, so a level may be missing, and the formation energy too high."]}, "run_times": ["HSE06 single point, with a search for lower states, in our DFT code (96 atoms): 147 s on 8 vCPUs (AMD EPYC).", "HSE06 relaxation, with a search for lower states, in our DFT code, 2 runs (96 atoms): 65 to 937 s each on 8 vCPUs (AMD EPYC, Intel Xeon).", "HSE06 band edges of the host in our DFT code, 2 runs (8 atoms): 6 to 9 s each on 16 vCPUs (AMD EPYC).", "HSE06 relaxation of the host's own cell in our DFT code (8 atoms): 11 s on 8 vCPUs (AMD EPYC).", "HSE06 relaxation, with a search for lower states, in our DFT code, 7 runs (96 atoms): 16 to 37 s each on one H200.", "DD-RSH-CAM single point, with a search for lower states, in our DFT code (96 atoms): 237 s on 8 vCPUs (AMD EPYC).", "DD-RSH-CAM relaxation, with a search for lower states, in our DFT code, 2 runs (96 atoms): 75 to 574 s each on 8 vCPUs (AMD EPYC, Intel Xeon).", "DD-RSH-CAM band edges of the host in our DFT code, 2 runs (8 atoms): 7 to 9 s each on 16 vCPUs (AMD EPYC).", "DD-RSH-CAM relaxation of the host's own cell in our DFT code (8 atoms): 19 s on 8 vCPUs (AMD EPYC).", "DD-RSH-CAM relaxation, with a search for lower states, in our DFT code, 7 runs (96 atoms): 29 to 47 s each on one H200.", "HSE06 single point, with a search for lower states, in our DFT code (96 atoms): 18 s on one H200.", "DD-RSH-CAM single point, with a search for lower states, in our DFT code (96 atoms): 21 s on one H200.", "HSE06 single point of a reference in our DFT code, 2 runs (4 to 29 atoms): 16 to 1,028 s each on 8 vCPUs (AMD EPYC, Intel Xeon).", "r²SCAN single point, with a search for lower states, in our DFT code, 5 runs (96 atoms): 35 to 96 s each on 8 vCPUs (AMD EPYC, Intel Xeon).", "r²SCAN single point of a reference in our DFT code, 2 runs (4 to 29 atoms): 4 to 75 s each on 8 vCPUs (AMD EPYC).", "G₀W₀ of the host in our DFT code (8 atoms): 8 s on 16 vCPUs (AMD EPYC).", "G₀W₀ of a doped supercell in our DFT code (96 atoms): 82 s on 16 vCPUs (Intel Xeon)."]}